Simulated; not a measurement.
{"subject": "A step of wet etching: the Ge–H bond of GeF₃–H, attacked in water by HO₂⁻, as an oxidant, with 3 further water molecules", "context": "The molecule can be a dissolved product of etching. The etchant is met in the SC-1 clean. Clusters and etchants are crossed systematically, so this needn't be a workable etch, and one step's rate isn't a film's etch rate.", "cluster_smiles": "[F][Ge:1]([F])([F])[H:2]", "etchant_smiles": "[O-:3][OH:4]", "numbered_atoms": "1 is the centre, 2 leaves it, and 3 or an atom like it attacks, and parts from 4. Protons on N, O, S and halogens are free to move, so the names are of the starting forms.", "total_charge": -1, "method": {"search": "A learned potential (OrbMol-v2), with a correction for the solvent that we fitted to DFT, searched at random for the complexes, intermediates and saddles, with protons passing directly or by way of the other molecules. It kept only paths on which the named etchant breaks the named bond, though a water may bind the centre too, and which leave the cluster's other bonds whole. So an attack by another of the molecules, on another bond or on a capping group may be faster. Most of that search ran on a quicker network that we taught to copy the potential, which then refined the lowest. All structures are closed shells, so no path by way of radicals, or of the solid's own electrons and holes, was searched.", "structures_and_vibrations": "B3LYP-D4 in PySCF, in a C-PCM continuum of water with SMD's radii (but at least 2 Å for metals), then converged the lowest candidates, followed each saddle downhill to both its ends by relaxations in short steps, and gave the vibrations, by differences of its forces. Its basis is def2-SVP on H to F, and def2-TZVP on heavier atoms without the main groups' f functions, with diffuse functions on N, chalcogens and halogens. Every structure, vibration and energy here is from DFT or beyond. ", "energies": "Final energies are single points by PySCF, in the def2-TZVPD basis with density fitting, in SMD's continuum of water at 25 °C, with SMD18's radii for Br and I and at least 2 Å for each metal. Elements past Kr have def2's scalar-relativistic core potentials, and there is no other relativity, no spin–orbit coupling and no counterpoise correction. The second continuum is C-PCM, with 1.2 times the van der Waals radii (1.32 Å for H, and at least 2.4 Å for metals) and no surface tensions. The values in a vacuum are on the same structures. There most ions with two or more negative charges don't bind their last electrons, which only the basis holds in. CCSD(T) is a composite estimate of its basis limit in a vacuum, with ωB97M-V's solvation energy added: Hartree–Fock in quadruple zeta, MP2's correlation extrapolated from triple and quadruple zeta (both by PySCF), and Psi4's DLPNO-CCSD(T) less its local MP2 in triple zeta, with its normal cut-offs, but for a tight one on pairs and looser ones on triples. The bases are jun-cc-pV(n+d)Z for H, B to F and Al to Cl, cc-pwCVnZ for the d block, and aug-cc-pwCVnZ less its highest diffuse shell for the heavier p block, with core potentials from Cu on. The d block's outer cores and the heavier p block's d shells are correlated, and other cores are frozen. On 14 small reactions of ours, the local approximation was 0.014 eV (0.6% of their mean size) from canonical CCSD(T) on average, and at most 0.04 eV (3%), and bound every complex a little too weakly.", "charges_and_bond_orders": "Charges, Wiberg's bond orders (both in intrinsic atomic orbitals) and frontier levels are ωB97M-V's in SMD. Atoms are numbered by their lines in that point's own structure, and angles are in degrees.", "free_energies": "A free energy adds to each method's energy the zero-point and thermal terms of a rigid rotor and harmonic oscillator, with Grimme's free-rotor entropy for soft modes, at 1 mol/L. Each state is the lowest arrangement that was found for it, with no symmetry number or entropy of conformers, so values are for one bond. Changes of conformer and of hydrogen bonds, the moves of protons away from an intermediate's centre or within the reactants' and products' complexes, and a metal's uptake of water are all taken to be fast.", "barriers_and_rates": "The barrier is the largest rise in free energy along the path, from the separate reactants, their complex, or any intermediate that is reached before that rise's top. B3LYP-D4, with estimated thermal terms, judges which minima off the path are so reached. But where such a minimum seemed deep enough to raise the barrier, and its way in lay within about 30 kJ/mol of that top, ωB97M-V at 25 °C settles it for all methods. Every method's barrier is along the path that is lowest by ωB97M-V, which needn't be its own lowest. Rates are Eyring's, with no tunnelling or recrossing. The continuum is that of pure water at 25 °C at every temperature, which is a rough stand-in for a hot or concentrated bath, and its own entropy is counted in the energy. Bringing molecules together costs a gas's entropy here, so a barrier from the separate reactants probably grows too fast with temperature, by roughly 15 kJ/mol in 100 K, and these rates give no reliable activation energy."}, "known_errors": "These calculations missed their check against measurements, in every method. On 31 measured rates of molecules in water, ωB97M-V's barriers are 13 kJ/mol (17%) off on average, which is over a hundredfold in rate. It orders 49 of 53 clearly different pairs of molecules' rates rightly, but its differences are about as far off as the measured ones are large. Against 19 etch rates of Si, Ge and their compounds, each taken as one site's barrier, it's 27 kJ/mol (30%) off, and orders only 16 of 21 clear pairs rightly, so it doesn't predict selectivities. Its 22 activation energies are 30 kJ/mol (51%) too low on average. No molecule tested an oxidation, fluoride's attack on Si, or any bond of Si or Ge but Si–O, and nothing tested HfO₂, ZrO₂, a low-k film or any III–V compound but AlN. For bonds of Ge, ωB97M-V rightly makes SiGe slower than Si in TMAH, but with a barrier 40 kJ/mol (46%) too high. That of Ge in H₂O₂ is 57 (83%) too high, which wrongly makes it slower than Si there, though it really etches far faster. In our oxidations by peroxides, ωB97M-V is on average 14 kJ/mol (about 12% of the barrier) above CCSD(T) at 100 highest saddles whose O–O is over 1.7 Å, by up to 49, but on average level with it at 292 shorter ones. So a barrier with a long O–O is probably too high, and its choice between two mechanisms with unlike O–O lengths is unreliable. The products' complex is the lowest oxidised form that was found, which may lie further steps beyond the last saddle. In our own tests, three new searches in place of the one, with an earlier and less thorough way of following them up, moved 102 barriers by 4 kJ/mol (6%) on average, 13 of them by over 10, and by at most 26. Converging and vibrating the structures again in a triple-zeta basis on every atom moved 21 smaller cases' barriers by 1.2 kJ/mol (1.4%) on average, and by at most 4. The forces leave out the grid's response. Adding it, on a finer grid, moved 34 structures' free energies by 0.3 kJ/mol on average (0.4% of a typical barrier), and by at most 3.", "separate_reactants": {"about": "The zero of every level is the cluster alone at 1 mol/L, and the etchant together with its waters at 1 mol/L, each in the continuum. The etchant's waters are arranged as in a further search, for forms with fewer hydrogen bonds, whose softer vibrations lower the free energy. ", "cluster": {"centre": "Ge2", "centre's_charge": 1.72, "centre's_neighbours": [{"atoms": "Ge2–H5", "group": "H, which leaves", "length_ang": 1.51, "bond_order": 0.9, "charge": -0.04}, {"atoms": "Ge2–F1", "group": "F", "length_ang": 1.747, "bond_order": 0.66, "charge": -0.56, "hydrogen_bonds_accepted": 0, "angle_from_the_leaving_atom": 115}, {"atoms": "Ge2–F3", "group": "F", "length_ang": 1.747, "bond_order": 0.66, "charge": -0.56, "hydrogen_bonds_accepted": 0, "angle_from_the_leaving_atom": 116}, {"atoms": "Ge2–F4", "group": "F", "length_ang": 1.747, "bond_order": 0.66, "charge": -0.56, "hydrogen_bonds_accepted": 0, "angle_from_the_leaving_atom": 115}], "highest_filled_eV": -13.341, "lowest_empty_eV": 0.896}, "etchant_with_its_waters": {"molecules": "HO₂⁻ + 3 H₂O", "highest_filled_eV": -8.871, "imaginary_modes_counted_as_real_per_cm": ["54i"]}}, "mechanism": "oxidation in several steps", "lowest_path_found": [{"point": "the reactants' complex", "molecules": "GeHF₃ + HO₂⁻ + 3 H₂O", "free_energy_at_25_C_kJ_per_mol": {"ωB97M-V": 45.3, "PBE0-D3(BJ)": 44.1, "r²SCAN-D4": 41.4, "LC-ωPBE-D3(BJ)": 49.9, "CCSD(T)": 48.2, "ωB97M-V in C-PCM": 54.0}, "energy_without_thermal_terms_by_ωB97M-V_kJ_per_mol": -19.1, "centre": "Ge2", "centre's_charge": 1.7, "centre's_neighbours": [{"atoms": "Ge2–H5", "group": "H, which leaves", "length_ang": 1.509, "bond_order": 0.89, "charge": -0.03}, {"atoms": "Ge2–F1", "group": "F", "length_ang": 1.754, "bond_order": 0.65, "charge": -0.54, "hydrogen_bonds_accepted": 1, "angle_from_the_leaving_atom": 116}, {"atoms": "Ge2–F3", "group": "F", "length_ang": 1.75, "bond_order": 0.66, "charge": -0.55, "hydrogen_bonds_accepted": 0, "angle_from_the_leaving_atom": 116}, {"atoms": "Ge2–F4", "group": "F", "length_ang": 1.745, "bond_order": 0.67, "charge": -0.56, "hydrogen_bonds_accepted": 0, "angle_from_the_leaving_atom": 116}], "imaginary_modes_counted_as_real_per_cm": ["8i"]}, {"point": "held point 1", "what": "No lower saddle was found for this part, in which Ge2–O7 forms. In its place this is the structure relaxed with Ge2–O7 held apart, from which DFT falls to the bonded side when it's let go.", "force_left_on_that_bond_eV_per_ang": 0.1, "free_energy_at_25_C_kJ_per_mol": {"ωB97M-V": 41.5, "PBE0-D3(BJ)": 38.9, "r²SCAN-D4": 37.0, "LC-ωPBE-D3(BJ)": 44.6, "CCSD(T)": 43.3, "ωB97M-V in C-PCM": 37.4}, "energy_without_thermal_terms_by_ωB97M-V_kJ_per_mol": -12.5, "note": "By ωB97M-V, with the thermal terms, it lies under a neighbouring minimum, and so is no barrier from that side.", "centre": "Ge2", "centre's_charge": 1.65, "centre's_neighbours": [{"atoms": "Ge2–H5", "group": "H, which leaves", "length_ang": 1.529, "bond_order": 0.87, "charge": -0.0}, {"atoms": "Ge2–F1", "group": "F", "length_ang": 1.761, "bond_order": 0.64, "charge": -0.56, "hydrogen_bonds_accepted": 1, "angle_from_the_leaving_atom": 116}, {"atoms": "Ge2–F3", "group": "F", "length_ang": 1.754, "bond_order": 0.65, "charge": -0.57, "hydrogen_bonds_accepted": 0, "angle_from_the_leaving_atom": 117}, {"atoms": "Ge2–F4", "group": "F", "length_ang": 1.756, "bond_order": 0.65, "charge": -0.57, "hydrogen_bonds_accepted": 0, "angle_from_the_leaving_atom": 117}, {"atoms": "Ge2–O7", "group": "OH(O)", "length_ang": 3.457, "bond_order": 0, "charge": -0.49, "hydrogen_bonds_accepted": 0, "angle_from_the_leaving_atom": 64}]}, {"point": "intermediate 1", "what": "an adduct", "molecules": "GeH₂O₂F₃⁻ + 3 H₂O", "free_energy_at_25_C_kJ_per_mol": {"ωB97M-V": 10.1, "PBE0-D3(BJ)": 11.6, "r²SCAN-D4": 2.0, "LC-ωPBE-D3(BJ)": 17.0, "CCSD(T)": 23.9, "ωB97M-V in C-PCM": -4.0}, "energy_without_thermal_terms_by_ωB97M-V_kJ_per_mol": -63.8, "centre": "Ge2", "centre's_charge": 1.61, "centre's_neighbours": [{"atoms": "Ge2–H5", "group": "H, which leaves", "length_ang": 1.519, "bond_order": 0.87, "charge": -0.1}, {"atoms": "Ge2–F1", "group": "F", "length_ang": 1.78, "bond_order": 0.6, "charge": -0.58, "hydrogen_bonds_accepted": 0, "angle_from_the_leaving_atom": 122}, {"atoms": "Ge2–F3", "group": "F", "length_ang": 1.779, "bond_order": 0.6, "charge": -0.59, "hydrogen_bonds_accepted": 0, "angle_from_the_leaving_atom": 128}, {"atoms": "Ge2–F4", "group": "F", "length_ang": 1.829, "bond_order": 0.53, "charge": -0.64, "hydrogen_bonds_accepted": 0, "angle_from_the_leaving_atom": 97}, {"atoms": "Ge2–O6", "group": "OH(O)", "length_ang": 2.018, "bond_order": 0.41, "charge": -0.41, "hydrogen_bonds_accepted": 0, "angle_from_the_leaving_atom": 88}]}, {"point": "saddle 1", "what": "Between the two ends of its descents, H11 moves from O7 to O8, H12 moves from O8 to O9, H14 moves from O9 to O10 and H16 moves from O10 to O6.", "unstable_mode_per_cm": "513i", "that_mode_mostly_changes": ["O7–H11", "O8–H11", "O10–H16"], "free_energy_at_25_C_kJ_per_mol": {"ωB97M-V": 26.6, "PBE0-D3(BJ)": 15.3, "r²SCAN-D4": -0.8, "LC-ωPBE-D3(BJ)": 23.7, "CCSD(T)": 46.3, "ωB97M-V in C-PCM": 12.3}, "energy_without_thermal_terms_by_ωB97M-V_kJ_per_mol": -30.5, "centre": "Ge2", "centre's_charge": 1.61, "centre's_neighbours": [{"atoms": "Ge2–H5", "group": "H, which leaves", "length_ang": 1.523, "bond_order": 0.86, "charge": -0.12}, {"atoms": "Ge2–F1", "group": "F", "length_ang": 1.789, "bond_order": 0.59, "charge": -0.59, "hydrogen_bonds_accepted": 0, "angle_from_the_leaving_atom": 127}, {"atoms": "Ge2–F3", "group": "F", "length_ang": 1.783, "bond_order": 0.6, "charge": -0.59, "hydrogen_bonds_accepted": 0, "angle_from_the_leaving_atom": 120}, {"atoms": "Ge2–F4", "group": "F", "length_ang": 1.842, "bond_order": 0.52, "charge": -0.64, "hydrogen_bonds_accepted": 0, "angle_from_the_leaving_atom": 95}, {"atoms": "Ge2–O7", "group": "O(O)", "length_ang": 1.961, "bond_order": 0.46, "charge": -0.47, "hydrogen_bonds_accepted": 1, "angle_from_the_leaving_atom": 94}], "other_changing_bonds": [{"atoms": "O6–H16", "length_ang": 1.106, "bond_order": 0.54}, {"atoms": "O7–H11", "length_ang": 1.267, "bond_order": 0.36}, {"atoms": "O8–H11", "length_ang": 1.154, "bond_order": 0.47}, {"atoms": "O8–H12", "length_ang": 1.056, "bond_order": 0.6}, {"atoms": "O9–H12", "length_ang": 1.451, "bond_order": 0.24}, {"atoms": "O9–H14", "length_ang": 1.063, "bond_order": 0.6}, {"atoms": "O10–H14", "length_ang": 1.441, "bond_order": 0.26}, {"atoms": "O10–H16", "length_ang": 1.354, "bond_order": 0.32}]}, {"point": "intermediate 2", "what": "an adduct", "molecules": "GeH₂O₂F₃⁻ + 3 H₂O", "free_energy_at_25_C_kJ_per_mol": {"ωB97M-V": -50.5, "PBE0-D3(BJ)": -46.3, "r²SCAN-D4": -56.4, "LC-ωPBE-D3(BJ)": -42.7, "CCSD(T)": -40.4, "ωB97M-V in C-PCM": -68.8}, "energy_without_thermal_terms_by_ωB97M-V_kJ_per_mol": -128.8, "centre": "Ge2", "centre's_charge": 1.57, "centre's_neighbours": [{"atoms": "Ge2–H5", "group": "H, which leaves", "length_ang": 1.524, "bond_order": 0.87, "charge": -0.12}, {"atoms": "Ge2–F1", "group": "F", "length_ang": 1.804, "bond_order": 0.57, "charge": -0.58, "hydrogen_bonds_accepted": 1, "angle_from_the_leaving_atom": 118}, {"atoms": "Ge2–F3", "group": "F", "length_ang": 1.842, "bond_order": 0.52, "charge": -0.64, "hydrogen_bonds_accepted": 0, "angle_from_the_leaving_atom": 95}, {"atoms": "Ge2–F4", "group": "F", "length_ang": 1.898, "bond_order": 0.44, "charge": -0.63, "hydrogen_bonds_accepted": 1, "angle_from_the_leaving_atom": 92}, {"atoms": "Ge2–O6", "group": "O(O)", "length_ang": 1.837, "bond_order": 0.69, "charge": -0.53, "hydrogen_bonds_accepted": 0, "angle_from_the_leaving_atom": 127}]}, {"point": "saddle 2", "what": "Between the two ends of its descents, Ge2–O9 forms.", "unstable_mode_per_cm": "53i", "that_mode_mostly_changes": ["Ge2–O9"], "free_energy_at_25_C_kJ_per_mol": {"ωB97M-V": -39.6, "PBE0-D3(BJ)": -32.0, "r²SCAN-D4": -43.6, "LC-ωPBE-D3(BJ)": -30.4, "CCSD(T)": -27.4, "ωB97M-V in C-PCM": -59.3}, "energy_without_thermal_terms_by_ωB97M-V_kJ_per_mol": -116.5, "centre": "Ge2", "centre's_charge": 1.56, "centre's_neighbours": [{"atoms": "Ge2–H5", "group": "H, which leaves", "length_ang": 1.527, "bond_order": 0.85, "charge": -0.14}, {"atoms": "Ge2–F1", "group": "F", "length_ang": 1.895, "bond_order": 0.46, "charge": -0.62, "hydrogen_bonds_accepted": 1, "angle_from_the_leaving_atom": 90}, {"atoms": "Ge2–F3", "group": "F", "length_ang": 1.794, "bond_order": 0.58, "charge": -0.61, "hydrogen_bonds_accepted": 0, "angle_from_the_leaving_atom": 112}, {"atoms": "Ge2–F4", "group": "F", "length_ang": 1.8, "bond_order": 0.57, "charge": -0.6, "hydrogen_bonds_accepted": 0, "angle_from_the_leaving_atom": 146}, {"atoms": "Ge2–O6", "group": "O(O)", "length_ang": 1.901, "bond_order": 0.57, "charge": -0.56, "hydrogen_bonds_accepted": 0, "angle_from_the_leaving_atom": 96}, {"atoms": "Ge2–O9", "group": "OH₂", "length_ang": 2.976, "bond_order": 0.06, "charge": -0.77, "hydrogen_bonds_accepted": 1, "angle_from_the_leaving_atom": 69}]}, {"point": "intermediate 3", "what": "an adduct", "molecules": "GeH₄O₃F₃⁻ + 2 H₂O", "free_energy_at_25_C_kJ_per_mol": {"ωB97M-V": -43.0, "PBE0-D3(BJ)": -34.8, "r²SCAN-D4": -49.0, "LC-ωPBE-D3(BJ)": -34.5, "CCSD(T)": -22.1, "ωB97M-V in C-PCM": -63.5}, "energy_without_thermal_terms_by_ωB97M-V_kJ_per_mol": -122.6, "centre": "Ge2", "centre's_charge": 1.54, "centre's_neighbours": [{"atoms": "Ge2–H5", "group": "H, which leaves", "length_ang": 1.539, "bond_order": 0.83, "charge": -0.18}, {"atoms": "Ge2–F1", "group": "F", "length_ang": 1.845, "bond_order": 0.51, "charge": -0.65, "hydrogen_bonds_accepted": 0, "angle_from_the_leaving_atom": 99}, {"atoms": "Ge2–F3", "group": "F", "length_ang": 1.828, "bond_order": 0.52, "charge": -0.63, "hydrogen_bonds_accepted": 0, "angle_from_the_leaving_atom": 169}, {"atoms": "Ge2–F4", "group": "F", "length_ang": 1.856, "bond_order": 0.49, "charge": -0.66, "hydrogen_bonds_accepted": 0, "angle_from_the_leaving_atom": 94}, {"atoms": "Ge2–O6", "group": "O(O)", "length_ang": 1.951, "bond_order": 0.5, "charge": -0.51, "hydrogen_bonds_accepted": 1, "angle_from_the_leaving_atom": 94}, {"atoms": "Ge2–O8", "group": "OH₂", "length_ang": 2.155, "bond_order": 0.31, "charge": -0.71, "hydrogen_bonds_accepted": 0, "angle_from_the_leaving_atom": 87}]}, {"point": "saddle 3", "what": "Between the two ends of its descents, H14 moves from O8 to O9 and H17 moves from O9 to O10.", "unstable_mode_per_cm": "562i", "that_mode_mostly_changes": ["O9–H17", "O10–H17"], "free_energy_at_25_C_kJ_per_mol": {"ωB97M-V": 0.5, "PBE0-D3(BJ)": 2.7, "r²SCAN-D4": -19.1, "LC-ωPBE-D3(BJ)": 7.2, "CCSD(T)": 27.6, "ωB97M-V in C-PCM": -10.6}, "energy_without_thermal_terms_by_ωB97M-V_kJ_per_mol": -79.3, "centre": "Ge2", "centre's_charge": 1.5, "centre's_neighbours": [{"atoms": "Ge2–H5", "group": "H, which leaves", "length_ang": 1.545, "bond_order": 0.83, "charge": -0.18}, {"atoms": "Ge2–F1", "group": "F", "length_ang": 1.88, "bond_order": 0.47, "charge": -0.67, "hydrogen_bonds_accepted": 0, "angle_from_the_leaving_atom": 95}, {"atoms": "Ge2–F3", "group": "F", "length_ang": 1.923, "bond_order": 0.42, "charge": -0.64, "hydrogen_bonds_accepted": 1, "angle_from_the_leaving_atom": 92}, {"atoms": "Ge2–F4", "group": "F", "length_ang": 1.932, "bond_order": 0.41, "charge": -0.64, "hydrogen_bonds_accepted": 1, "angle_from_the_leaving_atom": 93}, {"atoms": "Ge2–O6", "group": "O(O)", "length_ang": 1.934, "bond_order": 0.54, "charge": -0.58, "hydrogen_bonds_accepted": 0, "angle_from_the_leaving_atom": 89}, {"atoms": "Ge2–O8", "group": "OH", "length_ang": 1.905, "bond_order": 0.55, "charge": -0.81, "hydrogen_bonds_accepted": 2, "angle_from_the_leaving_atom": 178}], "other_changing_bonds": [{"atoms": "O8–H14", "length_ang": 1.541, "bond_order": 0.18}, {"atoms": "O9–H14", "length_ang": 1.028, "bond_order": 0.65}, {"atoms": "O9–H17", "length_ang": 1.235, "bond_order": 0.4}, {"atoms": "O10–H17", "length_ang": 1.19, "bond_order": 0.44}]}, {"point": "intermediate 4", "what": "an adduct", "molecules": "GeH₃O₃F₃²⁻ + H₃O⁺ + H₂O", "free_energy_at_25_C_kJ_per_mol": {"ωB97M-V": -2.3, "PBE0-D3(BJ)": -1.2, "r²SCAN-D4": -20.9, "LC-ωPBE-D3(BJ)": 2.9, "CCSD(T)": 24.9, "ωB97M-V in C-PCM": -11.8}, "energy_without_thermal_terms_by_ωB97M-V_kJ_per_mol": -83.9, "centre": "Ge2", "centre's_charge": 1.51, "centre's_neighbours": [{"atoms": "Ge2–H5", "group": "H, which leaves", "length_ang": 1.547, "bond_order": 0.82, "charge": -0.19}, {"atoms": "Ge2–F1", "group": "F", "length_ang": 1.935, "bond_order": 0.4, "charge": -0.63, "hydrogen_bonds_accepted": 1, "angle_from_the_leaving_atom": 91}, {"atoms": "Ge2–F3", "group": "F", "length_ang": 1.871, "bond_order": 0.47, "charge": -0.67, "hydrogen_bonds_accepted": 0, "angle_from_the_leaving_atom": 95}, {"atoms": "Ge2–F4", "group": "F", "length_ang": 1.889, "bond_order": 0.46, "charge": -0.68, "hydrogen_bonds_accepted": 0, "angle_from_the_leaving_atom": 94}, {"atoms": "Ge2–O6", "group": "O(O)", "length_ang": 1.981, "bond_order": 0.49, "charge": -0.57, "hydrogen_bonds_accepted": 0, "angle_from_the_leaving_atom": 86}, {"atoms": "Ge2–O10", "group": "OH", "length_ang": 1.887, "bond_order": 0.58, "charge": -0.87, "hydrogen_bonds_accepted": 1, "angle_from_the_leaving_atom": 173}]}, {"point": "saddle 4", "what": "Between the two ends of its descents, H5–O7 forms, Ge2–H5 breaks and O6–O7 breaks.", "unstable_mode_per_cm": "755i", "that_mode_mostly_changes": ["H5–O7"], "free_energy_at_25_C_kJ_per_mol": {"ωB97M-V": 48.2, "PBE0-D3(BJ)": 42.0, "r²SCAN-D4": 1.9, "LC-ωPBE-D3(BJ)": 74.2, "CCSD(T)": 65.3, "ωB97M-V in C-PCM": 29.1}, "energy_without_thermal_terms_by_ωB97M-V_kJ_per_mol": -33.0, "centre": "Ge2", "centre's_charge": 1.6, "centre's_neighbours": [{"atoms": "Ge2–H5", "group": "H, which leaves", "length_ang": 1.625, "bond_order": 0.58, "charge": -0.1}, {"atoms": "Ge2–F1", "group": "F", "length_ang": 1.86, "bond_order": 0.48, "charge": -0.66, "hydrogen_bonds_accepted": 0, "angle_from_the_leaving_atom": 92}, {"atoms": "Ge2–F3", "group": "F", "length_ang": 1.828, "bond_order": 0.52, "charge": -0.63, "hydrogen_bonds_accepted": 0, "angle_from_the_leaving_atom": 100}, {"atoms": "Ge2–F4", "group": "F", "length_ang": 1.916, "bond_order": 0.42, "charge": -0.64, "hydrogen_bonds_accepted": 1, "angle_from_the_leaving_atom": 93}, {"atoms": "Ge2–O7", "group": "O(O)", "length_ang": 1.94, "bond_order": 0.52, "charge": -0.53, "hydrogen_bonds_accepted": 0, "angle_from_the_leaving_atom": 57}, {"atoms": "Ge2–O8", "group": "OH", "length_ang": 1.836, "bond_order": 0.65, "charge": -0.85, "hydrogen_bonds_accepted": 1, "angle_from_the_leaving_atom": 160}], "other_changing_bonds": [{"atoms": "H5–O7", "length_ang": 1.719, "bond_order": 0.23}, {"atoms": "O6–O7", "length_ang": 1.708, "bond_order": 0.65}]}, {"point": "the products' complex", "molecules": "GeH₂O₂F₃⁻ + 3 H₂O", "free_energy_at_25_C_kJ_per_mol": {"ωB97M-V": -445.9, "PBE0-D3(BJ)": -437.7, "r²SCAN-D4": -447.4, "LC-ωPBE-D3(BJ)": -442.2, "CCSD(T)": -447.2, "ωB97M-V in C-PCM": -464.5}, "energy_without_thermal_terms_by_ωB97M-V_kJ_per_mol": -531.8, "centre": "Ge2", "centre's_charge": 1.85, "centre's_neighbours": [{"atoms": "Ge2–H5", "group": "H(O), which leaves", "length_ang": 2.314, "bond_order": 0, "charge": 0.41}, {"atoms": "Ge2–F1", "group": "F", "length_ang": 1.858, "bond_order": 0.48, "charge": -0.62, "hydrogen_bonds_accepted": 1}, {"atoms": "Ge2–F3", "group": "F", "length_ang": 1.84, "bond_order": 0.51, "charge": -0.64, "hydrogen_bonds_accepted": 0}, {"atoms": "Ge2–F4", "group": "F", "length_ang": 1.786, "bond_order": 0.59, "charge": -0.6, "hydrogen_bonds_accepted": 0}, {"atoms": "Ge2–O7", "group": "OH", "length_ang": 1.803, "bond_order": 0.71, "charge": -0.85, "hydrogen_bonds_accepted": 1}, {"atoms": "Ge2–O8", "group": "OH", "length_ang": 1.774, "bond_order": 0.78, "charge": -0.9, "hydrogen_bonds_accepted": 0}]}], "barrier": {"at_25_C_kJ_per_mol": {"ωB97M-V": 112.8, "PBE0-D3(BJ)": 103.7, "r²SCAN-D4": 69.3, "LC-ωPBE-D3(BJ)": 133.9, "CCSD(T)": 119.5, "ωB97M-V in C-PCM": 114.6}, "range_over_the_methods_kJ_per_mol": 64.6, "that_range_as_percent_of_ωB97M-V's_barrier": 57, "by_ωB97M-V_it_runs": "from intermediate 5, a side well that is reached more easily than that top, to saddle 4", "its_parts_by_ωB97M-V_kJ_per_mol": {"energy_in_a_vacuum": 157.4, "the_continuum": -46.0, "zero_point_energy": -5.2, "thermal_enthalpy": -4.0, "minus_T_times_entropy": 10.6}, "the_same_rise_by_the_structures'_B3LYP-D4_kJ_per_mol": 102.3}, "rates": [{"celsius": 25, "barrier_by_ωB97M-V_kJ_per_mol": 112.8, "log10_of_the_rate_per_second_with_1_mol_per_L_of_etchant": {"ωB97M-V": -7.0, "PBE0-D3(BJ)": -5.4, "r²SCAN-D4": 0.6, "LC-ωPBE-D3(BJ)": -10.7, "CCSD(T)": -8.1, "ωB97M-V in C-PCM": -7.3}, "log10_of_the_dilute_rate_constant_from_the_separate_reactants_by_ωB97M-V_L_per_mol_s": 4.3}, {"celsius": 80, "barrier_by_ωB97M-V_kJ_per_mol": 114.3, "log10_of_the_rate_per_second_with_1_mol_per_L_of_etchant": {"ωB97M-V": -4.0, "PBE0-D3(BJ)": -2.7, "r²SCAN-D4": 2.4, "LC-ωPBE-D3(BJ)": -7.2, "CCSD(T)": -5.0, "ωB97M-V in C-PCM": -4.3}}], "another_path": {"mechanism": "oxidation in several steps", "points": ["the reactants' complex", "held point 1", "intermediate 1", "saddle 1", "intermediate 2", "saddle 2", "intermediate 3", {"point": "saddle 5", "what": "Between the two ends of its descents, H5–O6 forms, Ge2–H5 breaks, O6–O7 breaks, H11 moves from O9 to O7 and H14 moves from O8 to O9.", "unstable_mode_per_cm": "732i", "that_mode_mostly_changes": ["H5–O6"], "free_energy_at_25_C_kJ_per_mol": {"ωB97M-V": 57.2, "PBE0-D3(BJ)": 50.4, "r²SCAN-D4": 12.4, "LC-ωPBE-D3(BJ)": 82.0, "CCSD(T)": 77.6, "ωB97M-V in C-PCM": 39.6}, "energy_without_thermal_terms_by_ωB97M-V_kJ_per_mol": -22.1, "centre": "Ge2", "centre's_charge": 1.6, "centre's_neighbours": [{"atoms": "Ge2–H5", "group": "H, which leaves", "length_ang": 1.615, "bond_order": 0.6, "charge": -0.1}, {"atoms": "Ge2–F1", "group": "F", "length_ang": 1.899, "bond_order": 0.43, "charge": -0.63, "hydrogen_bonds_accepted": 1, "angle_from_the_leaving_atom": 91}, {"atoms": "Ge2–F3", "group": "F", "length_ang": 1.83, "bond_order": 0.51, "charge": -0.64, "hydrogen_bonds_accepted": 0, "angle_from_the_leaving_atom": 100}, {"atoms": "Ge2–F4", "group": "F", "length_ang": 1.874, "bond_order": 0.47, "charge": -0.67, "hydrogen_bonds_accepted": 0, "angle_from_the_leaving_atom": 93}, {"atoms": "Ge2–O6", "group": "O(O)", "length_ang": 1.957, "bond_order": 0.5, "charge": -0.52, "hydrogen_bonds_accepted": 0, "angle_from_the_leaving_atom": 57}, {"atoms": "Ge2–O8", "group": "OH", "length_ang": 1.836, "bond_order": 0.65, "charge": -0.85, "hydrogen_bonds_accepted": 1, "angle_from_the_leaving_atom": 160}], "other_changing_bonds": [{"atoms": "H5–O6", "length_ang": 1.738, "bond_order": 0.21}, {"atoms": "O6–O7", "length_ang": 1.691, "bond_order": 0.67}, {"atoms": "O7–H11", "length_ang": 1.067, "bond_order": 0.59}, {"atoms": "O9–H11", "length_ang": 1.429, "bond_order": 0.25}]}, "the products' complex"], "barrier_at_25_C_kJ_per_mol": {"ωB97M-V": 121.7, "PBE0-D3(BJ)": 112.1, "r²SCAN-D4": 79.9, "LC-ωPBE-D3(BJ)": 141.7, "CCSD(T)": 131.8, "ωB97M-V in C-PCM": 125.2}}, "other_minima": [{"point": "intermediate 5", "what": "an adduct", "molecules": "GeH₂OF₃⁻ + H₂O₂ + 2 H₂O", "free_energy_at_25_C_kJ_per_mol": {"ωB97M-V": -64.6, "PBE0-D3(BJ)": -61.7, "r²SCAN-D4": -67.5, "LC-ωPBE-D3(BJ)": -59.7, "CCSD(T)": -54.2, "ωB97M-V in C-PCM": -85.5}, "energy_without_thermal_terms_by_ωB97M-V_kJ_per_mol": -144.4, "centre": "Ge2", "centre's_charge": 1.58, "centre's_neighbours": [{"atoms": "Ge2–H5", "group": "H, which leaves", "length_ang": 1.523, "bond_order": 0.87, "charge": -0.12}, {"atoms": "Ge2–F1", "group": "F", "length_ang": 1.923, "bond_order": 0.42, "charge": -0.63, "hydrogen_bonds_accepted": 1, "angle_from_the_leaving_atom": 90}, {"atoms": "Ge2–F3", "group": "F", "length_ang": 1.858, "bond_order": 0.49, "charge": -0.66, "hydrogen_bonds_accepted": 0, "angle_from_the_leaving_atom": 94}, {"atoms": "Ge2–F4", "group": "F", "length_ang": 1.792, "bond_order": 0.58, "charge": -0.6, "hydrogen_bonds_accepted": 0, "angle_from_the_leaving_atom": 120}, {"atoms": "Ge2–O10", "group": "OH", "length_ang": 1.796, "bond_order": 0.74, "charge": -0.85, "hydrogen_bonds_accepted": 1, "angle_from_the_leaving_atom": 127}], "imaginary_modes_counted_as_real_per_cm": ["47i"]}], "ways_into_side_wells": [{"from": "intermediate 1", "to": "intermediate 5", "point": "saddle 6", "what": "Between the two ends of its descents, Ge2–O10 forms, Ge2–O7 breaks and H16 moves from O10 to O6.", "unstable_mode_per_cm": "106i", "that_mode_mostly_changes": ["Ge2–O10"], "free_energy_at_25_C_kJ_per_mol": {"ωB97M-V": 27.8, "PBE0-D3(BJ)": 34.5, "r²SCAN-D4": 23.6, "LC-ωPBE-D3(BJ)": 38.2, "CCSD(T)": 41.6, "ωB97M-V in C-PCM": 12.4}, "energy_without_thermal_terms_by_ωB97M-V_kJ_per_mol": -48.5, "centre": "Ge2", "centre's_charge": 1.6, "centre's_neighbours": [{"atoms": "Ge2–H5", "group": "H, which leaves", "length_ang": 1.511, "bond_order": 0.87, "charge": -0.09}, {"atoms": "Ge2–F1", "group": "F", "length_ang": 1.81, "bond_order": 0.56, "charge": -0.62, "hydrogen_bonds_accepted": 0, "angle_from_the_leaving_atom": 99}, {"atoms": "Ge2–F3", "group": "F", "length_ang": 1.779, "bond_order": 0.6, "charge": -0.59, "hydrogen_bonds_accepted": 0, "angle_from_the_leaving_atom": 114}, {"atoms": "Ge2–F4", "group": "F", "length_ang": 1.769, "bond_order": 0.62, "charge": -0.58, "hydrogen_bonds_accepted": 0, "angle_from_the_leaving_atom": 142}, {"atoms": "Ge2–O7", "group": "OH(O)", "length_ang": 2.172, "bond_order": 0.3, "charge": -0.39, "hydrogen_bonds_accepted": 0, "angle_from_the_leaving_atom": 87}, {"atoms": "Ge2–O10", "group": "OH₂", "length_ang": 2.762, "bond_order": 0.1, "charge": -0.78, "hydrogen_bonds_accepted": 1, "angle_from_the_leaving_atom": 68}]}], "net_reaction": {"about": "That bond's reaction with the neutral reagent, between separate molecules in the continuum with no explicit water, each at 1 mol/L but for water, which is pure. The path's own products may differ from these, as by taking up water. Against eight measured equilibria, ωB97M-V's net reactions are 28 kJ/mol (109%) too favourable for the four in which HF replaces a borate's OH, and 6 (47%) off on average for the rest.", "smiles": "OO + [F][GeH]([F])[F] >> O + [OH][Ge]([F])([F])[F]", "free_energy_at_25_C_kJ_per_mol": {"ωB97M-V": -348.7, "PBE0-D3(BJ)": -346.3, "r²SCAN-D4": -350.1, "LC-ωPBE-D3(BJ)": -351.0, "CCSD(T)": -361.9, "ωB97M-V in C-PCM": -350.4}, "energy_without_thermal_terms_by_ωB97M-V_kJ_per_mol": -365.2}, "other_saddles_or_held_points": {"about": "These are the structures' own B3LYP-D4 energies, with no thermal terms, above the reactants' complex. None is on the paths above.", "list": [{"between": ["intermediate 4", "a side reaction's product"], "is_a_saddle": true, "energy_kJ_per_mol": -53.2, "changing_bonds_ang": ["Ge–F 2.34", "F–H 1.11", "O–H 1.25"]}, {"between": ["intermediate 5", "intermediate 4"], "is_a_saddle": true, "energy_kJ_per_mol": 10.1, "changing_bonds_ang": ["Ge–O 3.20"]}]}, "starts_in_the_search": 7547, "series": ["Ge–H, with F or SiH₃ on the centre, in which what changes is the number of SiH₃ groups on the centre", "Ge–H, with F or GeH₃ on the centre, in which what changes is the number of GeH₃ groups on the centre", "GeF₃–H with each etchant"], "structures_ang": {"the separate cluster": ["F -1.230 -1.153 -0.098", "Ge -0.039 0.124 -0.067", "F 0.320 0.279 1.636", "F 1.392 -0.649 -0.704", "H -0.443 1.400 -0.766"], "the reactants' complex": ["F -0.978 -1.451 1.338", "Ge -1.656 -1.331 -0.275", "F -2.616 0.127 -0.161", "F -2.868 -2.587 -0.260", "H -0.665 -1.372 -1.412", "O 1.144 1.320 1.314", "O 0.265 0.966 2.433", "O -0.315 2.073 -0.686", "O 2.138 -0.817 0.218", "O 1.198 0.258 -2.214", "H -0.166 0.148 2.128", "H 0.216 1.791 0.143", "H 0.604 0.918 -1.790", "H 1.595 -1.571 0.489", "H 1.741 -0.012 0.705", "H 1.579 -0.214 -1.439", "H -1.217 1.754 -0.534"], "held point 1": ["F 1.346 -0.877 -2.500", "Ge -0.247 -1.550 -2.162", "F 0.160 -3.104 -1.457", "F -0.763 -2.024 -3.772", "H -1.191 -0.650 -1.364", "O 0.286 0.598 1.139", "O 0.726 -0.795 1.068", "O -2.053 0.599 -0.048", "O 0.521 1.244 3.670", "O 1.638 1.651 -0.885", "H -0.076 -1.292 1.300", "H -1.154 0.635 0.417", "H -2.108 1.427 -0.548", "H -0.301 0.956 4.092", "H 0.414 0.991 2.696", "H 1.672 0.931 -1.535", "H 1.130 1.260 -0.111"], "intermediate 1": ["F 1.687 0.848 0.151", "Ge 1.747 0.508 -1.595", "F 2.348 -1.150 -1.831", "F 3.459 1.144 -1.694", "H 1.151 1.451 -2.625", "O -0.050 -0.400 -1.470", "O -1.137 0.575 -1.432", "O -1.608 -0.486 2.393", "O -0.526 -2.040 0.467", "O -1.039 1.685 0.904", "H -1.077 1.254 -0.025", "H -0.929 -1.529 1.221", "H -2.571 -0.577 2.448", "H 0.293 -2.421 0.822", "H -0.207 -1.035 -0.683", "H -1.453 0.366 1.897", "H -0.088 1.807 1.051"], "saddle 1": ["F -2.006 -1.466 -1.133", "Ge -0.456 -1.072 -1.936", "F 0.441 -2.520 -2.465", "F -1.353 -1.057 -3.545", "H 0.161 0.310 -2.112", "O 1.654 -0.886 -0.099", "O 0.280 -1.339 -0.138", "O -0.815 -0.542 1.868", "O -0.292 1.903 1.789", "O 1.577 1.558 0.164", "H -0.313 -0.922 0.901", "H -0.649 0.501 1.899", "H -1.773 -0.685 1.788", "H 0.512 1.821 1.098", "H 0.090 2.233 2.616", "H 1.592 0.213 -0.001", "H 1.350 1.949 -0.692"], "intermediate 2": ["F 1.131 -0.015 1.741", "Ge 1.311 -1.422 0.626", "F 0.219 -2.388 1.752", "F 2.298 -0.266 -0.510", "H 2.514 -2.341 0.808", "O 0.143 -1.412 -0.792", "O -1.099 -2.123 -0.627", "O -2.610 -0.070 0.209", "O -0.705 1.829 0.655", "O 0.940 1.813 -1.578", "H -1.709 -1.391 -0.324", "H -3.210 0.243 -0.485", "H -1.956 0.667 0.339", "H -0.114 1.301 1.224", "H -0.183 1.917 -0.178", "H 1.500 1.080 -1.234", "H 1.531 2.580 -1.626"], "saddle 2": ["F -0.254 -2.439 0.520", "Ge 0.957 -1.229 -0.292", "F 1.792 -2.578 -1.128", "F 1.776 -1.201 1.310", "H -0.181 -0.655 -1.134", "O 2.229 0.107 -0.753", "O 1.874 0.653 -2.048", "O -2.299 -1.028 1.579", "O -0.453 0.966 1.143", "O 0.150 2.497 -1.050", "H 1.249 1.385 -1.793", "H -1.654 -1.660 1.189", "H -3.057 -1.034 0.975", "H -1.205 0.355 1.333", "H -0.124 1.254 2.007", "H -0.155 1.977 -0.268", "H -0.643 2.630 -1.591"], "intermediate 3": ["F -1.674 2.431 1.351", "Ge -0.181 1.633 0.616", "F -1.072 1.286 -0.941", "F 0.362 3.243 -0.132", "H 0.762 1.740 1.827", "O -0.815 -0.153 1.081", "O -0.146 -0.648 2.258", "O 1.471 0.758 -0.456", "O 0.913 -1.188 -2.166", "O -1.084 -2.181 -0.638", "H -0.756 -0.400 2.974", "H 1.250 0.034 -1.119", "H -0.853 -2.998 -0.170", "H 2.124 0.375 0.152", "H 0.530 -0.843 -2.987", "H -0.994 -1.455 0.040", "H 0.162 -1.633 -1.692"], "saddle 3": ["F 1.090 -0.729 -2.548", "Ge -0.025 0.314 -1.450", "F 1.554 1.065 -0.648", "F -1.038 1.261 -0.104", "H -0.134 1.482 -2.455", "O -1.653 -0.423 -2.189", "O -2.201 -1.585 -1.492", "O 0.047 -1.117 -0.195", "O 0.548 -0.644 2.272", "O 0.702 1.700 1.727", "H -0.146 1.746 1.203", "H 0.696 -1.757 -0.529", "H -1.505 -1.739 -0.807", "H 0.313 -0.921 1.310", "H -0.226 -0.844 2.823", "H 1.336 1.613 0.967", "H 0.642 0.577 2.113"], "intermediate 4": ["F 1.105 -0.238 1.314", "Ge -0.065 1.302 1.362", "F 0.033 1.232 3.229", "F -1.339 2.689 1.501", "H 1.136 2.266 1.208", "O -0.163 1.314 -0.617", "O -1.253 0.493 -1.142", "O 0.022 -1.297 -2.289", "O 1.855 -1.729 -0.653", "O -1.483 0.058 1.342", "H -1.621 0.129 -0.273", "H -0.518 -2.100 -2.393", "H 0.819 -1.517 -1.626", "H 2.707 -1.401 -0.982", "H 1.610 -1.136 0.113", "H -0.578 -0.551 -1.811", "H -2.267 0.487 1.718"], "saddle 4": ["F 2.525 0.892 0.597", "Ge 1.547 -0.363 -0.366", "F 2.955 -1.525 -0.281", "F 0.549 -1.754 -1.225", "H 1.880 0.370 -1.777", "O -1.163 1.439 -0.624", "O 0.382 0.960 -1.176", "O 0.680 -0.779 1.198", "O -0.756 1.351 1.940", "O -2.026 -0.951 -1.225", "H -1.029 1.490 0.385", "H 0.054 -1.503 1.039", "H -1.128 -1.361 -1.250", "H -1.623 0.552 -0.804", "H -2.504 -1.418 -0.523", "H -0.170 2.049 2.272", "H -0.175 0.550 1.819"], "the products' complex": ["F 1.331 -0.104 -0.912", "Ge 0.823 -1.635 0.009", "F 0.394 -3.250 0.778", "F 2.296 -2.404 -0.647", "H -1.182 -2.475 -0.785", "O -2.400 0.493 -0.639", "O -0.681 -1.667 -0.985", "O 0.923 -0.873 1.608", "O 0.882 1.869 1.807", "O -0.175 2.160 -0.717", "H -2.972 0.544 -1.420", "H 0.988 0.115 1.590", "H -1.053 1.713 -0.687", "H -1.833 -0.300 -0.789", "H 0.426 1.422 -0.949", "H 1.756 2.289 1.799", "H 0.477 2.106 0.937"], "saddle 5": ["F 0.409 -0.365 -1.767", "Ge 1.239 0.933 -0.656", "F 2.744 0.732 -1.677", "F 2.187 2.108 0.454", "H 0.515 2.129 -1.463", "O -0.491 1.677 -0.120", "O -1.462 1.254 1.199", "O 1.488 -0.411 0.571", "O -0.956 -1.182 1.354", "O -1.686 -1.905 -1.178", "H -1.294 0.205 1.295", "H 2.000 -0.058 1.315", "H -0.982 1.680 1.933", "H 0.008 -1.050 1.142", "H -1.324 -1.565 0.517", "H -1.481 -2.815 -1.439", "H -0.914 -1.369 -1.480"], "intermediate 5": ["F 1.497 0.876 1.635", "Ge 1.975 1.016 -0.222", "F 2.426 1.004 -2.024", "F 2.486 -0.697 -0.114", "H 2.963 2.126 0.117", "O -0.891 0.304 2.568", "O -1.619 0.699 1.385", "O -2.194 -1.603 0.160", "O -0.811 -0.903 -2.091", "O 0.248 1.202 -0.678", "H -1.686 -1.466 -0.681", "H -1.861 -0.184 0.973", "H 0.048 0.473 2.290", "H -0.364 -0.130 -1.665", "H -0.090 -1.502 -2.340", "H -0.359 1.143 0.094", "H -1.768 -2.358 0.594"], "saddle 6": ["F 0.953 -2.951 1.036", "Ge 0.070 -1.844 -0.093", "F -1.218 -3.001 -0.502", "F 1.235 -2.155 -1.386", "H -0.351 -0.785 0.900", "O -0.360 0.788 -1.541", "O -0.836 -0.594 -1.620", "O -1.620 1.890 0.527", "O 0.771 1.910 2.020", "O 1.766 0.335 -0.098", "H -1.797 -0.522 -1.464", "H -1.178 1.453 -0.265", "H -2.222 1.218 0.879", "H -0.115 1.953 1.595", "H 1.291 1.389 1.373", "H 1.033 0.624 -0.731", "H 2.576 0.293 -0.628"]}, "run_times": ["search by a learned potential (OrbMol-v2) plus a model of solvation, 3 runs (12 to 17 atoms): 128 to 1,086 s each on 16 vCPUs (AMD EPYC).", "convergence of saddles, with the descents to their ends, by B3LYP-D4 in C-PCM water, in PySCF, 12 runs (17 atoms): 100 to 541 s each on 8 vCPUs (AMD EPYC, Intel Xeon).", "relaxation of the lowest candidates by B3LYP-D4 in C-PCM water, in PySCF, 8 runs (17 atoms): 125 to 308 s each on 8 vCPUs (AMD EPYC, Intel Xeon).", "vibrations by B3LYP-D4 in C-PCM water, in PySCF, 14 runs (17 atoms): 210 to 389 s each on 16 vCPUs (AMD EPYC, Intel Xeon).", "def2-TZVPD single points in PySCF, in four functionals in SMD water, and in ωB97M-V also in C-PCM and a vacuum, 21 runs (3 to 17 atoms): 18 to 496 s each on 4 vCPUs (AMD EPYC, Intel Xeon).", "search by a learned potential (OrbMol-v2) plus a model of solvation, 4 runs (3 to 6 atoms): 10 to 92 s each on 4 vCPUs (AMD EPYC).", "relaxation of the lowest candidates by B3LYP-D4 in C-PCM water, in PySCF, 6 runs (3 to 12 atoms): 14 to 139 s each on 4 vCPUs (AMD EPYC, Intel Xeon).", "vibrations by B3LYP-D4 in C-PCM water, in PySCF, 6 runs (3 to 12 atoms): 7 to 170 s each on 4 vCPUs (AMD EPYC).", "search by a learned potential (OrbMol-v2) plus a model of solvation, with no result as it stopped with an error: 42 s on 16 vCPUs (Intel Xeon)."]}